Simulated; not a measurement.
{"formula": "Sr2TeF2", "space_group": "I4/mmm", "property": "effective masses", "method": {"name": "r²SCAN without spin–orbit coupling or phonons, as the bare bands' conductivity masses, averaged over each edge's carriers at 300 K", "program": "The DFT code and BoltzTraP2 26.3.1", "known_error": "In our tests against HSE06 with spin–orbit coupling, r²SCAN's mean masses were 8% off for the electrons of 12 semiconductors and 13% off for the holes of nine, which were mostly too light."}, "notes": ["A carrier's mass is the harmonic mean over directions.", "The distance to the next band is the least at one k-point, among the states within 0.1 eV of the edge.", "Spin–orbit coupling on its heavy atoms can change the masses markedly.", "Values are capped at 50 mₑ. A heavier mass is only rough, and the interpolation's noise can make it far too light.", "Coordinates of k are in the reciprocal axes of the conventional cell.", "The remaining notes are on the crystal's structure and ground state.", "The gap in r²SCAN is typically 20 to 30% too narrow, by our tests."], "caution": "Some of these results are doubtful; see the notes after them.", "values": {"electron_mass_mₑ": 1.1, "electron_masses_by_direction_mₑ": {"in the ab plane": 0.87, "along c": 3.2}, "electron_density_of_states_mass_mₑ": 1.6, "effective_density_of_conduction_states_at_300_K_per_cm3": 5.3e+19, "conduction_bottom_at": "zone-boundary point k = (0, 0, 1)", "distance_to_the_next_conduction_band_eV": 0.58, "hole_mass_mₑ": 0.65, "hole_masses_by_direction_mₑ": {"in the ab plane": 0.44, "along c": "over 50"}, "hole_density_of_states_mass_mₑ": 5.2, "effective_density_of_valence_states_at_300_K_per_cm3": 3e+20, "valence_top_at": "zone-boundary point k = (0.5, 0, 0.5)", "distance_to_the_next_valence_band_eV": 1.2}, "structure": {"cell": {"a": 4.161, "c": 13.18}, "sites": [["Sr", "4e", 0, 0, 0.3534], ["Te", "2a", 0, 0, 0], ["F", "4d", 0, 0.5, 0.25]], "relaxed_in": "r²SCAN", "starting_structure": "a calculated one, made by putting other elements into a structure from the Materials Project or the Crystallography Open Database and relaxing it with the learned potential PET-OMat"}, "ground_state": {"method": "r²SCAN", "program": "dft", "energy_above_hull_meV_per_atom": 16, "magnetic_order": "none"}, "notes_on_the_results": {"notes": ["Holes, whose edge lies at the zone-boundary point k = (0.5, 0, 0.5): 0.44 mₑ in the ab plane and 260 along c, with a harmonic mean of 0.65. Their density-of-states mass, with all bands and valleys, is 5.23 mₑ. At the edge's own wavevector, the next band lies 1.30 eV lower. Among the states within 0.1 eV of the edge, that vertical distance falls to about 1.20 eV.", "HSE06 puts the conduction bottom at zone-boundary point k = (0.5, 0.5, 0), so the electrons' masses may differ from these."]}, "run_times": {"this_property": ["r²SCAN single point with band energies, 7 runs (5 atoms, 72 k-points): from 3 s (bands at 1 k-point) to 13 s (bands at 320 k-points) on 4 vCPUs, summing to 64 s.", "BoltzTraP2, band interpolation and Boltzmann transport (5 atoms, 3 bands, 756 irreducible k-points): 36 s on 4 vCPUs (Intel Xeon).", "Together these used 6.7 vCPU-minutes."]}}